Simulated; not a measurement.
{"conductor": "NiSi2 (fluorite)", "boundary": "Σ27 (115)[1-10] symmetric tilt boundary", "disorientation_deg": 31.6, "series": ["The resistance of grain boundaries in NiSi2 (fluorite): symmetric tilt about [1-10]", "The resistance of the Σ27 (115)[1-10] symmetric tilt boundary in cubic conductors"], "method": "Landauer transmission at zero bias between two semi-infinite perfect crystals, from plane-wave PAW DFT in our DFT code, in r²SCAN, PBEsol and LAK (the meta-GGA of Lebeda, Aschebrock and Kümmel), all on one structure. The junction's potential comes from a slab of 141 atoms, with about 15 Å or more of each crystal, k-points that span 38 Å or more, a Gaussian smearing of 0.1 eV and no search for lower electronic states. The program then solved that slab again with Fermi–Dirac occupations at 300 K, on k-points that it chose for an error of 1% in the resistance (253 inequivalent ones in r²SCAN, where the table of runs counts the first run's). Each crystal's potential comes from a bulk run of its own. The plane waves fade out smoothly around 480 eV in r²SCAN, 360 eV in PBEsol and 570 eV in LAK. The conductance per area, G, is averaged over the electrons' energies at 300 K, with the atoms at rest, and is summed over 825 inequivalent k-points in r²SCAN, which the program refined. With G₁ and G₂ the perfect crystals' ballistic conductances, the specific resistance is 1/G − (1/G₁ + 1/G₂)/2, a formula that takes the arriving electrons' directions to be randomised. 1 fΩ m² is 10⁻¹⁵ Ω m².", "structure_found_by": "The clean boundary is flat, ordered and at 0 K. 926 trials on interatomic potentials, ranked by the learned potential PET-MAD, proposed its forms, at the crystal's own composition. r²SCAN relaxed the best in a periodic bicrystal, whose boundaries are about 13 Å apart, and this is the lowest that ended soundly, or the simplest that ties with it. It was then set between two perfect crystals at r²SCAN's lattice, which were held at the offset of that bicrystal's grains, and r²SCAN relaxed the 19 Å between them again, in a slab with about 7 Å or more of each.", "tests": "On 15 ordered grain boundaries in 11 conductors, 25 Å of each crystal in the slab changed the resistance by at most 0.5%. Relaxing a region about 10 Å thicker around each of those boundaries changed its resistance by at most 2%. As a second code, SIESTA with TBtrans repeated 200 of our smaller ordered boundaries in PBEsol, on the same structures and by the same formula. Of those, 95 had a guest, and 183 were drawn at random. It gave no result on 2 more. Our DFT code's whole resistance differed from SIESTA's by a median 1.3%, and by at most 20%.", "lab_check": "We found no usable measurement of the resistance of a boundary or fault in such a compound. On elemental metals' clean boundaries this method missed its lab check, as in earlier studies, since real polycrystals resisted up to several times as much.", "doubts": ["Some of these results are doubtful; see the notes after them."], "results": {"r²SCAN": {"specific_resistance_fOhm_m2": 4.11, "conductance_per_fOhm_m2": 0.1663, "perfect_crystal's_ballistic_conductance_per_fOhm_m2": 0.526, "percent_of_channels_reflected": 68.4, "program's_estimate_of_the_k_sum's_error_in_the_conductance_percent": 0.8}, "PBEsol": {"specific_resistance_fOhm_m2": 3.44, "conductance_per_fOhm_m2": 0.1916, "perfect_crystal's_ballistic_conductance_per_fOhm_m2": 0.563, "percent_of_channels_reflected": 66.0, "program's_estimate_of_the_k_sum's_error_in_the_conductance_percent": 0.8}, "LAK": {"specific_resistance_fOhm_m2": 4.48, "conductance_per_fOhm_m2": 0.155, "perfect_crystal's_ballistic_conductance_per_fOhm_m2": 0.506, "percent_of_channels_reflected": 69.4, "program's_estimate_of_the_k_sum's_error_in_the_conductance_percent": 0.7}}, "range_across_methods_as_percent_of_their_mean": 25.8, "resistivity_that_one_such_boundary_across_a_line_every_10_nm_would_add_uOhm_cm": {"r²SCAN": 41.1, "PBEsol": 34.4, "LAK": 44.8}, "copper_calculated_likewise": {"boundary": "Σ5 (210)[001] symmetric tilt boundary", "specific_resistance_fOhm_m2": {"r²SCAN": 0.142, "PBEsol": 0.14, "LAK": 0.146}, "this_boundary's_over_that": {"r²SCAN": 29, "PBEsol": 25, "LAK": 31}}, "the_boundary": {"about": "In r²SCAN, for the clean boundary in the periodic bicrystal. A bond joins unlike atoms within 2.92 Å. An atom is disturbed if its neighbours lie, as a root mean square, over a tenth of the shortest bond from their places in either grain.", "lattice_constants_A": [5.386, 5.386, 5.386], "energy_J_m2": 0.723, "excess_volume_A3_per_A2": 0.12, "repeat's_area_A2": 37.7, "the_boundary's_plane_is": "no mirror or glide plane", "disturbed_atoms_per_nm2": 47.8, "net_bonds_missing_per_nm2": 10.6, "shortest_distances_A": {"bicrystal": {"Ni–Ni": 2.52, "Ni–Si": 2.23, "Si–Si": 2.39}, "bulk": {"Ni–Ni": 3.81, "Ni–Si": 2.33, "Si–Si": 2.69}}}, "its_electrons": {"method": "r²SCAN", "percent_reflected_at_0.15_eV_below_the_Fermi_level_at_it_and_0.15_eV_above": [66, 69, 64], "least_and_most_Bader_charge_e": {"between_the_crystals": {"Si": [0.08, 0.58], "Ni": [-1.09, -0.72]}, "in_the_lower_crystal": {"Si": 0.49, "Ni": -0.99}}}, "structure": {"repeat_in_the_plane_A": [[3.8085, 0.0, 0.0], [1.9043, 9.8949, 0.0]], "lower_crystal": {"fills_the_heights_below_A": 3.053, "vectors_A": [[-3.8085, 0.0, 0.0], [1.9043, -9.8949, 0.0], [0.0, 3.6648, 1.0366]], "atoms_A": [["Ni", 2.856, -3.814, 0.851], ["Si", 2.856, -2.348, 2.665], ["Si", 2.856, 0.583, 6.292]]}, "atoms_between_A": [["Si", 2.856, 9.387, 3.162], ["Si", 2.856, 1.321, 3.681], ["Ni", 2.856, 7.189, 3.947], ["Si", 0.952, 3.165, 4.216], ["Si", 2.856, 4.999, 4.74], ["Ni", 0.952, 0.96, 4.976], ["Si", 4.761, 6.826, 5.241], ["Si", 2.856, 8.653, 5.751], ["Ni", 0.952, 4.652, 6.033], ["Si", 2.856, 0.597, 6.258], ["Si", 0.952, 2.452, 6.772], ["Ni", 4.761, 8.284, 7.033], ["Si", 2.856, 4.296, 7.336], ["Si", 4.761, 6.1, 7.892], ["Ni", 2.856, 2.094, 8.036], ["Si", 2.856, 7.908, 8.327], ["Si", 4.761, 9.791, 8.796], ["Ni", 2.856, 5.743, 9.155], ["Si", 0.952, 1.755, 9.315], ["Si", 2.856, 3.555, 9.912], ["Ni", 2.856, 9.413, 10.048], ["Si", 4.761, 5.416, 10.591], ["Si", 2.856, 7.209, 10.989], ["Ni", 0.952, 3.16, 11.136], ["Si", 4.761, 9.085, 11.314], ["Si", 0.952, 0.979, 11.809], ["Ni", 4.761, 7.067, 12.268], ["Si", 2.856, 2.934, 12.533], ["Si", 2.856, 0.638, 13.227], ["Ni", 0.952, 3.931, 13.538], ["Si", 2.856, 7.727, 13.634], ["Si", 4.761, 6.054, 14.283], ["Ni", 0.952, 0.111, 14.43], ["Si", 2.856, 4.247, 14.749], ["Si", 0.952, 2.356, 15.196], ["Ni", 2.856, 6.424, 15.619], ["Si", 2.856, 0.532, 15.752], ["Si", 2.856, 8.626, 16.252], ["Ni", 2.856, 2.72, 16.552], ["Si", 4.761, 6.787, 16.829], ["Si", 2.856, 4.914, 17.334], ["Ni", 4.761, 8.991, 17.581], ["Si", 0.952, 3.088, 17.813], ["Si", 2.856, 1.278, 18.365], ["Ni", 4.761, 5.284, 18.618], ["Si", 2.856, 9.343, 18.86], ["Si", 4.761, 7.494, 19.365], ["Ni", 0.952, 1.641, 19.655], ["Si", 2.856, 5.654, 19.897], ["Si", 0.952, 3.827, 20.421], ["Ni", 2.856, 7.855, 20.659], ["Si", 2.856, 1.993, 20.941], ["Si", 0.952, 0.157, 21.453], ["Ni", 2.856, 4.188, 21.702]], "upper_crystal": {"fills_the_heights_above_A": 21.832, "vectors_A": [[3.8085, 0.0, 0.0], [-1.9043, 9.8949, 0.0], [0.0, -3.6648, 1.0366]], "atoms_A": [["Ni", 2.856, 13.709, 13.41], ["Si", 2.856, 12.243, 15.224], ["Si", 2.856, 9.312, 18.852]]}}, "notes_on_the_results": {"doubts": ["In the transmission's longer slab r²SCAN leaves a force of 0.10 eV/Å on a relaxed atom."]}, "run_times": ["r²SCAN relaxation between two leads, in our DFT code (94 atoms): 10 s on one H200.", "r²SCAN transmission in our DFT code (141 atoms): 323 s on one H200.", "PBEsol transmission in our DFT code (141 atoms): 250 s on one H200.", "LAK transmission in our DFT code (141 atoms): 457 s on one H200."]}